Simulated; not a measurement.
{"formula": "CaSnIrO6", "space_group": "P-31c", "property": "lattice thermal conductivity", "of": {"temperature_K": 600}, "method": {"name": "the phonons' Boltzmann equation with three-phonon, four-phonon and isotope scattering but none by spins, and wave-like tunnelling between branches, on forces from r²SCAN", "program": "The DFT code, phono3py 4.13 and FourPhonon 1.3, with our own scripts for the force constants", "known_error": "In our test of r²SCAN near 300 K on 44 crystals that are bonded in three dimensions, it lay typically 13% above single crystals' measured values and 50% above polycrystals', and one in ten was off by a factor of 2. None of those was a metal or a magnet, or held hydrogen."}, "notes": ["The crystal is taken as perfectly ordered, and any mixing of its elements on one kind of site, as in a solid solution, would usually lower the conductivity, and greatly if their masses differ widely.", "The conductivity is a mean over directions, for the perfect lattice as it is at 0 K, whether or not that survives to this temperature.", "The force constants were fitted to the forces in 40 randomly displaced supercells, with Born charges found by perturbation theory with PBEsol+U, on the crystal as relaxed in that, with a U of 2.5 eV on Ir.", "The strongest bonds set the cubic forces' share, which says little of a loosely held atom.", "The carriers' medians are weighted by the heat that each mode carries, and that of the free path needn't be the product of the other two. These medians follow whichever modes still carry the heat, so more scattering can raise them.", "The carriers' speed along a direction is only its part that way, and the figures that name no direction are of the mean.", "Branches are counted from the lowest at each wavevector.", "The phonons' mesh has 405 wavevectors, and a listed mode's share of the heat is that of all its equivalent wavevectors together. The modes nearest Γ also stand for the longer waves that the mesh misses, so their shares, and those of the lowest frequencies, depend on the mesh.", "Tunnelling between branches is in the conductivity, and is left out of the shares of the heat and of the medians.", "The heat capacity and the diffusivity too are the vibrations' alone.", "Wavevectors q are in the reciprocal axes of the conventional cell.", "The values leave out spin–orbit coupling.", "The remaining notes are on the crystal's structure and ground state.", "The magnetic orders were compared without spin–orbit coupling, which is strong on Ir, and can change which is lowest.", "r²SCAN can choose the wrong magnetic order, or give one to a crystal that really has none."], "caution": "The crystal's structure or ground state is in some doubt; see the notes after the results.", "values": {"conductivity_W_per_m_K": 3.6, "conductivity_by_axis_W_per_m_K": {"a": 4.4, "b": 4.4, "c": 1.9}, "isotopically_pure_conductivity_W_per_m_K": 3.6, "conductivity_in_100_nm_grains_W_per_m_K": 2.9, "conductivity_by_axis_within_one_100_nm_grain_W_per_m_K": {"a": 3.5, "b": 3.5, "c": 1.6}, "frequency_below_which_heat_is_carried_in_100_nm_grains_cm-1": {"50%": 75, "90%": 181}, "percent_of_heat_by_the_lowest_three_branches_in_100_nm_grains": 48, "lattice_thermal_diffusivity_mm2_per_s": 1.2, "isochoric_heat_capacity_MJ_per_m3_K": 2.88, "heat_carriers": {"median_free_path_nm": 14, "median_speed_km_per_s": 2.5, "median_lifetime_ps": 5.6, "percent_of_heat_capacity_that_carries_half_the_heat": 1.3}, "heat_carriers_along_the_best_direction": {"median_speed_km_per_s": 2.1, "median_lifetime_ps": 5.5, "percent_of_heat_capacity_that_carries_half_the_heat": 0.78}, "heat_carriers_along_the_worst_direction": {"median_speed_km_per_s": 1.5, "median_lifetime_ps": 7.1, "percent_of_heat_capacity_that_carries_half_the_heat": 0.46}, "frequency_below_which_heat_is_carried_cm-1": {"50%": 67, "90%": 156}, "percent_of_heat_by_frequency_cm-1": {"0 to 25": 3, "25 to 50": 30, "50 to 75": 23, "75 to 100": 16, "100 to 125": 10, "125 to 150": 7, "150 to 175": 2, "175 to 200": 2, "200 to 225": 1, "225 to 250": 1, "over 250": 5}, "percent_of_heat_by_branch": {"1": 17, "2": 17, "3": 21, "4": 4, "5": 9, "6": 7, "7 to 54": 26}, "modes_that_carry_the_most_heat": [{"branch": 3, "at": "q = (1/9, 0, 0)", "equivalent_wavevectors": 6, "frequency_cm-1": 49, "speed_km_per_s": 6.0, "lifetime_ps": 16, "percent_of_heat": 8.7}, {"branch": 3, "at": "q = (1/9, 0, 1/5)", "equivalent_wavevectors": 12, "frequency_cm-1": 55, "speed_km_per_s": 5.2, "lifetime_ps": 6.2, "percent_of_heat": 4.2}, {"branch": 1, "at": "q = (1/9, 0, 1/5)", "equivalent_wavevectors": 12, "frequency_cm-1": 26, "speed_km_per_s": 2.5, "lifetime_ps": 24, "percent_of_heat": 3.7}, {"branch": 2, "at": "q = (1/9, 0, 1/5)", "equivalent_wavevectors": 12, "frequency_cm-1": 30, "speed_km_per_s": 2.9, "lifetime_ps": 16, "percent_of_heat": 3.2}, {"branch": 2, "at": "q = (1/9, 0, 0)", "equivalent_wavevectors": 6, "frequency_cm-1": 26, "speed_km_per_s": 3.1, "lifetime_ps": 15, "percent_of_heat": 2.3}, {"branch": 1, "at": "q = (1/9, 0, 0)", "equivalent_wavevectors": 6, "frequency_cm-1": 20, "speed_km_per_s": 2.4, "lifetime_ps": 25, "percent_of_heat": 2.1}, {"branch": 2, "at": "q = (2/9, −1/9, 1/5)", "equivalent_wavevectors": 6, "frequency_cm-1": 42, "speed_km_per_s": 2.5, "lifetime_ps": 30, "percent_of_heat": 2.0}, {"branch": 1, "at": "q = (1/9, 0, 2/5)", "equivalent_wavevectors": 12, "frequency_cm-1": 39, "speed_km_per_s": 2.3, "lifetime_ps": 19, "percent_of_heat": 1.9}], "heat_capacity_weighted_anharmonic_linewidth_percent_of_frequency": 3.2, "cubic_forces_at_classical_thermal_displacements_percent_of_harmonic": 21, "four_phonon_percent_of_heat_carrying_phonons_scattering": 8, "tunnelling_percent_of_conductivity": 10}, "structure": {"cell": {"a": 5.291, "c": 9.866}, "sites": [["Ca", "2b", 0, 0, 0], ["Sn", "2c", "1/3", "2/3", 0.25], ["Ir", "2d", "2/3", "1/3", 0.25], ["O", "12i", 0.0196, 0.3752, 0.6412]], "relaxed_in": "r²SCAN", "starting_structure": "a calculated one from the Alexandria database"}, "ground_state": {"method": "r²SCAN", "program": "dft", "energy_above_hull_meV_per_atom": 42, "magnetic_order": "antiferromagnetic", "kind_of_order_is_decided_in_this_method": false}, "notes_on_the_results": {"notes": ["The forces are those of the antiferromagnetic state that was calculated, at 0 K. Its spins then have less symmetry than the crystal, so the fit averages the force constants over their domains, and misses the harmonic forces by 1.1%. Heat that the spins carry is left out, and so is their scattering of phonons. That scattering would lower the lattice's part, above all where the spins are disordered. In our test at 300 K, MnF₂, MnO and MnTe, and NiO and Fe₂O₃ with a U, came out at 0.7 to 1.4 times their measured conductivities, but Cr₂O₃ at 3.4 times.", "The conductivity would be 8% higher without four-phonon scattering, and unchanged in the relaxation-time approximation.", "Our own correction for the longest sound waves, which phono3py's mesh samples poorly, gives 11% of the conductivity.", "The grains' walls are taken to scatter every phonon. The conductivity in grains includes 0.36 W/(m K) of tunnelling, which was calculated again with the walls' scattering added to the modes' widths. The values by axis within one grain include tunnelling.", "Tunnelling isn't calculated again for the mean values without four-phonon scattering and with one isotope of each element, but is held at 0.36 W/(m K).", "By the fitted force constants, the lowest optical mode at Γ is 65 cm⁻¹, moving the atoms mostly perpendicular to c, with 47% of its kinetic energy on Ir, 31% on Sn and 22% on O; and the lowest mode of the waves that double the cell, at A, is 44 cm⁻¹, moving the atoms mostly perpendicular to c, with 45% of its kinetic energy on Ir, 28% on Sn and 21% on O. A mode can be low because its atoms are heavy, so these shares needn't show which atom is held most loosely.", "A separate calculation of its harmonic spectrum, by frozen waves, found no imaginary mode at its own wavevectors.", "The remaining notes are on the crystal's structure and ground state.", "The magnetic order is undecided, since the states that were compared may fill their orbitals differently.", "Without a U, the gap in r²SCAN of a compound with moments on an open d shell can be several times too narrow."]}, "run_times": {"this_property": ["Drawing of randomly displaced supercells: 3 s on 4 vCPUs (AMD EPYC).", "r²SCAN single point, 44 runs (spin-polarised): from 30 s (144 atoms, 3 k-points) to 3.8 min (180 atoms, 9 k-points) on 16 vCPUs (AMD EPYC), summing to 55 min.", "PBEsol+U single point, 6 runs (36 atoms, 24 k-points, spin-polarised): 27 to 68 s each on 4 vCPUs (AMD EPYC), summing to 4.8 min.", "PBEsol+U single point, 2 runs (36 atoms, spin-polarised): 22 s (96 k-points) and 25 s (90 k-points) on 16 vCPUs (AMD EPYC).", "PBEsol+U search for the lowest filling of the orbitals (36 atoms, 6 k-points, spin-polarised, light settings): 19 s on 4 vCPUs (AMD EPYC).", "PBEsol+U relaxation (36 atoms, 54 k-points, spin-polarised, 5 steps): 38 s on 16 vCPUs (AMD EPYC).", "PBEsol+U single point with band energies, 3 runs (36 atoms, 90 k-points, spin-polarised): from 34 s (bands at 15 k-points) to 73 s (bands at 95 k-points) on 16 vCPUs (AMD EPYC), summing to 2.4 min.", "PBEsol+U DFPT permittivity and Born charges with their ground state (36 atoms, 90 k-points, further k-points of its own for the field's response, spin-polarised): 4.2 min on 16 vCPUs (AMD EPYC).", "phono3py and FourPhonon, phonon Boltzmann transport with three-phonon scattering and randomly sampled four-phonon processes, after a fit of force constants to given forces (18 atoms, 405 three-phonon q-points): 3.2 min on 16 vCPUs (AMD EPYC).", "Together these used 18 vCPU-hours."]}}